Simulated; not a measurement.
{"series": "A film of a tetragonal (P4mm) perovskite-type crystal (001), 17 cation planes thick, ending in BO₂, at the polar bulk's lattice, on SrO-ended SrRuO₃(001) and under SrO-ended SrVO₃(001)", "what_changes": "the film", "about": "These values are gathered from the members' own records, and the series may have further members that aren't given here. A pair of members is compared in the methods that have both. The methods disagree on it if two put it in opposite orders, each by more than any stated margin, and it's otherwise too close to tell if one is within that margin. Signs are counted likewise. A percentage is null where the mean size is within the margin. Agreement between methods doesn't show that they're right.", "quantities": [{"quantity": "the electron barrier at the top electrode, with the polarisation pointing away from it, with HSE06's band edges, in eV", "methods_and_checks": ["Each is a shorted, periodic stack at 0 K, relaxed in r²SCAN+rVV10 in VASP from one domain, with interfaces that the learned potential PET-MAD proposed. The other methods are single points on that structure. The electrodes are strained onto the film, by amounts and in cells that can differ between members. An alloy is one ordered arrangement. A stack with an electrode of pure Fe, Co or Ni has collinear spin, and any other has no spin, even if it's magnetic. A barrier is the distance from the Fermi level to the film's band edge, extrapolated to its outermost cations along the straight line of the electrostatic potential at its middle's atoms, whose slope is the field. In a polar (001) fluorite that line is fitted with a tail from each face, which falls to 31% a plane, so its field is the one that the middle would have without the faces' distortions. The values with HSE06's edges are r²SCAN+rVV10's, moved by HSE06's shift of the edge in the film's bulk, so for one bulk their changes are r²SCAN+rVV10's own. These ideal interfaces miss our marks against measured ones, which are rough, oxidised and full of defects. Our 52 barriers with HSE06's edges are a mean of 0.6 eV (28%) off, counting three that we couldn't calculate as wholly wrong, and their changes between electrodes 0.47 eV (94%), with 71% of signs right. In GaN the Fermi level always came out too near the valence band, by up to 1.2 eV. In our own tests, HSE06 in the whole stack differed from its edges alone by a mean of 0.15 eV, and by up to 0.7 (25%). An electrode twice as thick moved two stacks' barriers by up to 0.07 eV (3%), and Quantum ESPRESSO matched VASP's PBEsol barriers to a mean of 0.01 eV (under 1%). Faces of nearly the same energy can have very different barriers, and the search can miss a lower one. Between HfO₂, Hf₀.₅Zr₀.₅O₂ and ZrO₂ on one electrode, beyond the usual shift between those films, 30% of the barriers differed by over 0.25 eV (14% of their mean), and the worst by 2.5 eV, which can reverse the change on switching. So such a difference may come from the face that was found, and not from the film or electrode."], "members": [{"member": "BaTiO₃", "note": "Its cell has 16 Å², with an electrode strained by up to 4%. Polarised upwards: Its polarisation reversed. It has doubts on the k-mesh, spin and carriers that may spill into the film in r²SCAN+rVV10.", "HSE06's edges on r²SCAN+rVV10's line-up": 0.94}, {"member": "PbTiO₃", "note": "Its cell has 15 Å², with an electrode strained by up to 2%. Polarised upwards: Its polarisation reversed. The film is reconstructed at the face that the polarisation points away from, which can move a barrier by several tenths of an eV. It has doubts on the k-mesh and spin. ", "HSE06's edges on r²SCAN+rVV10's line-up": 1.5}]}, {"quantity": "the electron barrier at the top electrode, with the polarisation pointing away from it, in eV", "methods_and_checks": ["Each is a shorted, periodic stack at 0 K, relaxed in r²SCAN+rVV10 in VASP from one domain, with interfaces that the learned potential PET-MAD proposed. The other methods are single points on that structure. The electrodes are strained onto the film, by amounts and in cells that can differ between members. An alloy is one ordered arrangement. A stack with an electrode of pure Fe, Co or Ni has collinear spin, and any other has no spin, even if it's magnetic. A barrier is the distance from the Fermi level to the film's band edge, extrapolated to its outermost cations along the straight line of the electrostatic potential at its middle's atoms, whose slope is the field. In a polar (001) fluorite that line is fitted with a tail from each face, which falls to 31% a plane, so its field is the one that the middle would have without the faces' distortions. These ideal interfaces miss our marks against measured ones, which are rough, oxidised and full of defects. Our 52 barriers with HSE06's edges are a mean of 0.6 eV (28%) off, counting three that we couldn't calculate as wholly wrong, and their changes between electrodes 0.47 eV (94%), with 71% of signs right. In GaN the Fermi level always came out too near the valence band, by up to 1.2 eV. In our own tests, HSE06 in the whole stack differed from its edges alone by a mean of 0.15 eV, and by up to 0.7 (25%). An electrode twice as thick moved two stacks' barriers by up to 0.07 eV (3%), and Quantum ESPRESSO matched VASP's PBEsol barriers to a mean of 0.01 eV (under 1%). Faces of nearly the same energy can have very different barriers, and the search can miss a lower one. Between HfO₂, Hf₀.₅Zr₀.₅O₂ and ZrO₂ on one electrode, beyond the usual shift between those films, 30% of the barriers differed by over 0.25 eV (14% of their mean), and the worst by 2.5 eV, which can reverse the change on switching. So such a difference may come from the face that was found, and not from the film or electrode."], "members": [{"member": "BaTiO₃", "note": "Its cell has 16 Å², with an electrode strained by up to 4%. Polarised upwards: Its polarisation reversed. It has doubts on the k-mesh, spin and carriers that may spill into the film in r²SCAN+rVV10.", "r²SCAN+rVV10": 0.55, "PBEsol": 0.38, "LDA": 0.37, "RPBE": 0.45}, {"member": "PbTiO₃", "note": "Its cell has 15 Å², with an electrode strained by up to 2%. Polarised upwards: Its polarisation reversed. The film is reconstructed at the face that the polarisation points away from, which can move a barrier by several tenths of an eV. It has doubts on the k-mesh and spin. ", "r²SCAN+rVV10": 0.98, "PBEsol": 0.77, "LDA": 0.74, "RPBE": 0.82}], "agreement": {"margin": 0.05, "all methods": {"on_each_member's_sign": {"agree": 2, "disagree": 0}, "on_each_pair's_order": {"agree": 1, "disagree": 0}}, "PBEsol against r²SCAN+rVV10": {"on_each_member's_sign": {"agree": 2, "disagree": 0}, "on_each_pair's_order": {"agree": 1, "disagree": 0}, "mean_difference": -0.19, "mean_absolute_difference_as_percent_of_the_mean_size": 24.8, "mean_absolute_difference_in_changes_between_members_as_percent_of_their_mean_size": 9.3}, "LDA against r²SCAN+rVV10": {"on_each_member's_sign": {"agree": 2, "disagree": 0}, "on_each_pair's_order": {"agree": 1, "disagree": 0}, "mean_difference": -0.21, "mean_absolute_difference_as_percent_of_the_mean_size": 27.5, "mean_absolute_difference_in_changes_between_members_as_percent_of_their_mean_size": 14.0}, "RPBE against r²SCAN+rVV10": {"on_each_member's_sign": {"agree": 2, "disagree": 0}, "on_each_pair's_order": {"agree": 1, "disagree": 0}, "mean_difference": -0.13, "mean_absolute_difference_as_percent_of_the_mean_size": 17.0, "mean_absolute_difference_in_changes_between_members_as_percent_of_their_mean_size": 14.0}}}, {"quantity": "the upward polarisation in the film's middle, as a share of the bulk's at the same strain, after relaxing from the upward state", "methods_and_checks": ["Each is a shorted, periodic stack at 0 K, relaxed in r²SCAN+rVV10 in VASP from one domain, with interfaces that the learned potential PET-MAD proposed. The other methods are single points on that structure. The electrodes are strained onto the film, by amounts and in cells that can differ between members. An alloy is one ordered arrangement. A stack with an electrode of pure Fe, Co or Ni has collinear spin, and any other has no spin, even if it's magnetic. The barriers' changes on switching also miss our mark. Eight are a mean of 0.7 eV (130%) from measured ones, which is worse than guessing no change. SrRuO₃'s screening length on BaTiO₃ is 2.1 and 3.4 times two measured ones. An electrode twice as thick moved two stacks' changes by 0.05 eV (14 and 10%). Faces of nearly the same energy can have very different barriers, and the search can miss a lower one. Between HfO₂, Hf₀.₅Zr₀.₅O₂ and ZrO₂ on one electrode, beyond the usual shift between those films, 30% of the barriers differed by over 0.25 eV (14% of their mean), and the worst by 2.5 eV, which can reverse the change on switching. So such a difference may come from the face that was found, and not from the film or electrode."], "members": [{"member": "BaTiO₃", "note": "Its cell has 16 Å², with an electrode strained by up to 4%. Polarised upwards: Its polarisation reversed. It has doubts on the k-mesh, spin and carriers that may spill into the film in r²SCAN+rVV10.", "r²SCAN+rVV10": -0.89}, {"member": "PbTiO₃", "note": "Its cell has 15 Å², with an electrode strained by up to 2%. Polarised upwards: Its polarisation reversed. The film is reconstructed at the face that the polarisation points away from, which can move a barrier by several tenths of an eV. It has doubts on the k-mesh and spin. ", "r²SCAN+rVV10": -0.67}]}, {"quantity": "the downward polarisation in the film's middle, as a share of the bulk's at the same strain, after relaxing from the downward state", "methods_and_checks": ["Each is a shorted, periodic stack at 0 K, relaxed in r²SCAN+rVV10 in VASP from one domain, with interfaces that the learned potential PET-MAD proposed. The other methods are single points on that structure. The electrodes are strained onto the film, by amounts and in cells that can differ between members. An alloy is one ordered arrangement. A stack with an electrode of pure Fe, Co or Ni has collinear spin, and any other has no spin, even if it's magnetic. The barriers' changes on switching also miss our mark. Eight are a mean of 0.7 eV (130%) from measured ones, which is worse than guessing no change. SrRuO₃'s screening length on BaTiO₃ is 2.1 and 3.4 times two measured ones. An electrode twice as thick moved two stacks' changes by 0.05 eV (14 and 10%). Faces of nearly the same energy can have very different barriers, and the search can miss a lower one. Between HfO₂, Hf₀.₅Zr₀.₅O₂ and ZrO₂ on one electrode, beyond the usual shift between those films, 30% of the barriers differed by over 0.25 eV (14% of their mean), and the worst by 2.5 eV, which can reverse the change on switching. So such a difference may come from the face that was found, and not from the film or electrode."], "members": [{"member": "BaTiO₃", "note": "Its cell has 16 Å², with an electrode strained by up to 4%. Polarised upwards: Its polarisation reversed. It has doubts on the k-mesh, spin and carriers that may spill into the film in r²SCAN+rVV10.", "r²SCAN+rVV10": 0.87}, {"member": "PbTiO₃", "note": "Its cell has 15 Å², with an electrode strained by up to 2%. Polarised upwards: Its polarisation reversed. The film is reconstructed at the face that the polarisation points away from, which can move a barrier by several tenths of an eV. It has doubts on the k-mesh and spin. ", "r²SCAN+rVV10": 0.68}]}]}